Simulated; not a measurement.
{"formula": "HgCd2Se2S", "space_group": "Cmc2_1", "property": "Seebeck coefficient against doping and temperature", "of": {"carriers": "holes"}, "method": {"name": "Boltzmann equation at a constant relaxation time, on HSE06's bands with spin–orbit coupling, as our own script fitted them to its levels and r²SCAN's", "program": "The DFT code and BoltzTraP2 26.3.1", "known_error": "In our tests on 16 doped crystals with gaps under 1 eV in r²SCAN, it missed 66 measured coefficients by 20 μV/K in the median, and nine in ten by under 70."}, "notes": ["BoltzTraP2 interpolated the bands from 130 k-points that symmetry leaves distinct, and misses further points near the edges by about 1 meV.", "Each mass is that of one parabolic band with as many holes and the same conductivity or Seebeck coefficient.", "The values without an axis are for grains of all orientations side by side.", "While one sign of carrier conducts, the coefficient depends on how the relaxation time changes with energy, and not on its length. The second set of values has scattering in proportion to the density of states, which in doped crystals missed measurements by more, nearly always falling short, and sometimes had the wrong sign.", "Doping only moves the Fermi level in the static crystal's bands, which is crude at 10²¹ per cm³. Phonon drag and polarons are left out, and whether the crystal can be so doped or so heated isn't calculated.", "The remaining notes are on the crystal's structure and ground state.", "Without spin–orbit coupling, a narrow gap in r²SCAN+rVV10 of a compound of Sb, Te, Hg or Tl can be too wide as well as too narrow."], "caution": "Some of these results are doubtful; see the notes after them.", "structure": {"cell": {"a": 12.792, "b": 7.381, "c": 6.971}, "sites": [["Hg", "4a", 0, 0.1589, 0], ["Cd", "8b", 0.162, 0.328, 0.4823], ["Se", "8b", 0.166, 0.3331, 0.8616], ["S", "4a", 0, 0.1644, 0.3664]], "relaxed_in": "r²SCAN+rVV10", "starting_structure": "a calculated one from the Alexandria database"}, "values": {"net_doping_per_cm3": [1e+18, 1e+19, 1e+20, 1e+21], "seebeck_coefficient_microvolt_per_K": {"300 K": [502, 309, 138, 50], "600 K": [608, 411, 224, 94], "900 K": [669, 478, 285, 129]}, "seebeck_coefficient_with_scattering_by_density_of_states_microvolt_per_K": {"300 K": [414, 229, 91, 19], "600 K": [533, 337, 158, 44], "900 K": [399, 397, 210, 69]}, "seebeck_coefficient_by_axis_microvolt_per_K": {"a": {"300 K": [504, 310, 138, 50], "600 K": [609, 412, 224, 95], "900 K": [670, 478, 286, 129]}, "b": {"300 K": [487, 296, 134, 49], "600 K": [602, 405, 219, 92], "900 K": [664, 472, 281, 126]}, "c": {"300 K": [522, 325, 143, 50], "600 K": [616, 418, 228, 95], "900 K": [673, 482, 289, 132]}}, "conductivity_over_relaxation_time_1e18_per_ohm_m_s": {"300 K": [0.031, 0.3, 2.9, 24], "600 K": [0.028, 0.28, 2.7, 24], "900 K": [0.027, 0.26, 2.6, 24]}, "conductivity_over_relaxation_time_by_axis_1e18_per_ohm_m_s": {"a": {"300 K": [0.03, 0.3, 2.9, 24], "600 K": [0.028, 0.28, 2.7, 24], "900 K": [0.026, 0.26, 2.6, 24]}, "b": {"300 K": [0.036, 0.35, 3.1, 25], "600 K": [0.03, 0.3, 2.9, 25], "900 K": [0.028, 0.28, 2.7, 24]}, "c": {"300 K": [0.026, 0.26, 2.7, 24], "600 K": [0.026, 0.26, 2.6, 24], "900 K": [0.025, 0.25, 2.5, 24]}}, "undoped_seebeck_coefficient_microvolt_per_K": {"600 K": -755, "900 K": -498}, "undoped_seebeck_coefficient_with_scattering_by_density_of_states_microvolt_per_K": {"600 K": -927, "900 K": -612}, "undoped_seebeck_coefficient_by_axis_microvolt_per_K": {"a": {"600 K": -746, "900 K": -490}, "b": {"600 K": -733, "900 K": -485}, "c": {"600 K": -784, "900 K": -516}}, "undoped_conductivity_over_relaxation_time_1e18_per_ohm_m_s": {"600 K": 7.7e-05, "900 K": 0.0053}, "undoped_conductivity_over_relaxation_time_by_axis_1e18_per_ohm_m_s": {"a": {"600 K": 7.3e-05, "900 K": 0.005}, "b": {"600 K": 7.6e-05, "900 K": 0.0053}, "c": {"600 K": 8.2e-05, "900 K": 0.0057}}, "undoped_carriers_of_each_sign_per_cm3": {"600 K": 290000000000000.0, "900 K": 2.2e+16}, "fermi_level_below_the_valence_band_top_eV": {"300 K": [-0.08, -0.02, 0.07, 0.27], "600 K": [-0.22, -0.1, 0.03, 0.26], "900 K": [-0.4, -0.22, -0.03, 0.24]}, "conductivity_mass_in_electron_masses": {"300 K": [0.92, 0.93, 0.97, 1.2], "600 K": [1.0, 1.0, 1.0, 1.2], "900 K": [1.1, 1.1, 1.1, 1.2]}, "seebeck_mass_in_electron_masses": {"300 K": [1.1, 1.1, 1.2, 1.7], "600 K": [1.2, 1.2, 1.3, 1.7], "900 K": [1.4, 1.4, 1.4, 1.6]}, "highest_power_factor_over_relaxation_time_1e10_W_per_m_K2_s": {"300 K": 5.9, "600 K": 21, "900 K": 40}, "doping_at_that_power_factor_per_cm3": {"300 K": 1e+21, "600 K": 1e+21, "900 K": 1e+21}, "seebeck_coefficient_at_that_power_factor_microvolt_per_K": {"300 K": 50, "600 K": 94, "900 K": 129}, "with_a_coefficient_of_at_least_100_microvolt_per_K": {"highest_power_factor_over_relaxation_time_1e10_W_per_m_K2_s": {"300 K": 5.6, "600 K": 21}, "doping_at_that_power_factor_per_cm3": {"300 K": 1e+20, "600 K": 8e+20}, "seebeck_coefficient_at_that_power_factor_microvolt_per_K": {"300 K": 126, "600 K": 101}}, "gap_of_these_bands_eV": 1.11}, "ground_state": {"method": "r²SCAN+rVV10", "program": "dft", "energy_above_hull_meV_per_atom": 29, "magnetic_order": "none"}, "notes_on_the_results": {"notes": ["The bands are r²SCAN's, corrected by a fit to HSE06's own levels at 38 k-points. Near the edges the fit misses a point that is left out of it by about 2 meV, on average.", "The bands have a gap of 1.11 eV, against a gap of 0.64 eV in r²SCAN with spin–orbit coupling.", "Within 0.3 eV of their top, the valence bands have maxima at Γ (one valley), at Γ (one valley, 0.03 eV lower) and at Γ (one valley, 0.28 eV lower).", "The undoped values hang on the gap, and the coefficient above all on the assumption that electrons and holes have the same relaxation time. At 600 and 900 K they hold only for a perfect crystal, since a real one's defects can outnumber so few carriers. At 600 K the coefficient can be tens of μV/K off, since the sums count no state over 18 kT from the Fermi level. At 300 K the gap is too wide for the sums to give them.", "The highest power factor is sought among the dopings of 10¹⁷ to 10²¹ per cm³ that give the coefficient the carriers' own sign, and leave the Fermi level within 0.5 eV of the gap. At 300, 600 and 900 K it is still rising at one of those limits. At 300 and 600 K its coefficient is under 100 μV/K in size, so the carriers' own conduction of heat would leave a poor thermoelectric."]}, "run_times": {"this_property": ["r²SCAN single point, 2 runs (12 atoms): 11 s (36 k-points) and 65 s (120 k-points) on 4 vCPUs.", "r²SCAN single point with band energies (12 atoms, 72 k-points, bands at 84 k-points): 24 s on 16 vCPUs (AMD EPYC).", "r²SCAN single point with band energies (12 atoms, 72 k-points, bands at 4 k-points): 42 s on 4 vCPUs (Intel Xeon).", "r²SCAN+SOC single point with band energies, 7 runs (12 atoms, 72 k-points): from 19 s (bands at 4 k-points) to 63 s (bands at 62 k-points) on 16 vCPUs (AMD EPYC), summing to 4.0 min.", "Gaussian-process model of a hybrid's correction to the bands, 3 runs: 1 to 2 s each on 4 vCPUs (AMD EPYC), summing to 5 s.", "HSE06+SOC single point with band energies, 5 runs (12 atoms, 3×3×3 k-mesh, bands at 6 k-points, light settings): 73 s to 2.7 min each on 32 vCPUs (AMD EPYC), summing to 10 min.", "BoltzTraP2, band interpolation and Boltzmann transport (12 atoms, 14 bands, 130 irreducible k-points): 9 s on 4 vCPUs (AMD EPYC).", "BoltzTraP2, band interpolation and search for valleys (12 atoms, 14 bands, 130 irreducible k-points): 9 s on 4 vCPUs (AMD EPYC).", "Together these used 6.8 vCPU-hours."]}}